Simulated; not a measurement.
{"formula": "Sc2HfTiAs4", "space_group": "P2/m", "property": "orbital make-up of the electronic states", "method": {"name": "r²SCAN, with Löwdin's projections of the states", "program": "our DFT code", "known_error": "In our tests on 61 crystals, our DFT code and VASP agreed within 0.05 eV on a centre and 1 point on a share nine times in ten, but another choice of orbitals often changes a share by 10 to 60% of itself, and typically moves a centre by 0.1 eV, or by 0.3 for an early metal's d and 0.7 for a metal's p."}, "notes": ["Our DFT code projects the states on free atoms' orbitals, made orthogonal by Löwdin's method, and our own script averages over energy, so counts and shares are approximate.", "A shell's centre is the mean energy of the middle 80% of its filled states, over all its element's atoms, and its marks are the means around their 10% and 90% points. Its count includes its share of the bonds, so a formally empty shell has one too.", "Energies are from the Fermi level, and states are counted down to −17 eV. A shell may have gaps between its marks, so its centre is a mean and needn't be a level. Weight in a distant band can pull a mark far out, and the centre too.", "Densities of states are of both spins, and are converged to about 5%, except beside narrow peaks and in dips. Those at the Fermi level are averaged over about 0.1 eV, so beside a steep edge they take in its tail.", "The rest of the states lies in shells that aren't named, such as most elements' outer s, or in no orbital, as between the atoms. Most metals' empty p shells aren't projected on, so their neighbours' counts and shares take in part of that weight.", "The d shell of Sc is wide enough to take in part of the neighbours' states, so its weight in the filled states and at the Fermi level can be too high.", "These states are calculated without spin–orbit coupling, which would split Hf 5d.", "The remaining notes are on the crystal's structure and ground state.", "r²SCAN can give a metal moments that are too large, or that the real one lacks, and can choose the wrong order."], "structure": {"cell": {"a": 6.579, "b": 3.804, "c": 6.621, "beta": 109.53}, "sites": [["Sc", "1a", 0, 0, 0], ["Sc", "1e", 0.5, 0.5, 0], ["Hf", "1f", 0, 0.5, 0.5], ["Ti", "1g", 0.5, 0, 0.5], ["As", "2m", 0.2526, 0, 0.7459], ["As", "2n", 0.257, 0.5, 0.258]], "relaxed_in": "r²SCAN", "starting_structure": "a calculated one from the Alexandria database"}, "values": {"filled_shells": {"Sc 3d": {"electrons_per_atom": 1.9, "centre_eV": -3.08, "lower_mark_eV": null, "upper_mark_eV": -0.9}, "Hf 5d": {"electrons_per_atom": 3.0, "centre_eV": null, "lower_mark_eV": null, "upper_mark_eV": -1.1}, "Ti 3d": {"electrons_per_atom": 2.8, "centre_eV": -2.32, "lower_mark_eV": -5.9, "upper_mark_eV": -0.2}, "As 4s": {"electrons_per_atom": 1.6, "centre_eV": -11.56, "lower_mark_eV": -12.4, "upper_mark_eV": -10.2}, "As 4p": {"electrons_per_atom": 4.0, "centre_eV": -3.55, "lower_mark_eV": -5.3, "upper_mark_eV": -2.0}}, "states_at_the_fermi_level_per_eV_per_atom": 0.35, "mean_states_per_eV_per_atom_in_ranges_from_the_fermi_level": {"−1.5 to 0 eV": 0.21, "−0.3 to 0 eV": 0.41, "0 to 0.3 eV": 0.35, "0 to 1.5 eV": 0.74}, "shares_at_the_fermi_level_percent": {"Ti 3d": 51, "Sc 3d": 19, "Hf 5d": 14, "As 4p": 11, "As 4s": 1, "the rest": 4}, "states_at_the_fermi_level_per_eV_per_atom_of_its_element": {"Sc 3d": 0.27, "Hf 5d": 0.39, "Ti 3d": 1.42, "As 4s": 0.004, "As 4p": 0.077}}, "ground_state": {"method": "r²SCAN", "program": "our DFT code", "energy_above_hull_meV_per_atom": 38, "magnetic_order": "antiferromagnetic"}, "notes_on_the_results": {"notes": ["Part of Hf 5d lies far down, among the s bands, which pull its lower mark down to −9.6 eV, and can pull its centre too, which comes out at −3.81 eV, so neither is given as a value.", "Part of Sc 3d lies far down, among the s bands, which pull its lower mark down to −8.1 eV, so that isn't given as a value.", "Within 1.5 eV of the Fermi level the density of states, per eV and atom and averaged over about 0.1 eV, is highest (1.36) at the upper end of that range. Within 1.5 eV of the Fermi level it is lowest (0.12) at −1.05 eV."]}, "run_times": {"this_property": ["Our DFT code, r²SCAN single point with density of states (16 atoms, 180 k-points, 918-point k-mesh for the density of states, spin-polarised): 1.9 min on 16 vCPUs (AMD EPYC)."]}}